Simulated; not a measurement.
{"formula": "HoNi4P2", "space_group": "P4_2/mnm", "property": "shifts of the vibrations at Γ with pressure", "method": {"name": "harmonic modes at Γ, from force constants by perturbation theory in r²SCAN, in cells with 2% less and more volume, with the shape and atoms relaxed", "program": "Our DFT code, with our own scripts for the modes and their slopes", "known_error": "In our only test on a metal, Sb, the slope was nearly twice the measured one, while in 14 insulators without moments, half of 62 measured slopes, all under 10 cm⁻¹ per GPa, were met within 0.4."}, "notes": ["A Grüneisen parameter is −d ln ν/d ln V, and a slope is that times the frequency over the bulk modulus, both at zero pressure and 0 K.", "In our tests, two codes' Grüneisen parameters differed by up to 0.15 for lines above 170 cm⁻¹, and mostly by up to 0.4 for those from 90 to 150, and none under 90 was compared. For a line near 90 cm⁻¹ that pressure softens fast, they were −5.9 and −4.4.", "In our tests on 20 non-magnetic metals in r²SCAN, 1.5 times the k-points along each axis changed the highest line's Grüneisen parameter by 3% or less in 18, and by 10 and 14% in the other two.", "The k-points can move a metal's low modes far: in our tests a denser mesh raised one by half in one metal, and made a large imaginary one real in another.", "Our tests of these vibrations against measurement had no crystal with a partly filled 4f shell in the core.", "The remaining notes are on the crystal's structure and ground state.", "Ho is calculated as trivalent, with its 4f electrons held in the core, so their moment and levels are left out. Its PAW file is pslibrary's, regenerated with an added f projector that was set by agreement with VASP."], "caution": "Some of these results are doubtful; see the notes after them.", "structure": {"cell": {"a": 7.04, "c": 3.561}, "sites": [["Ho", "2a", 0, 0, 0], ["Ni", "8i", 0.164, 0.5838, 0], ["P", "4f", 0.2794, 0.2794, 0]], "relaxed_in": "r²SCAN", "starting_structure": "a calculated one from the Materials Project"}, "values": {"highest_mode_slope_cm-1_per_GPa": 4.1, "highest_mode_gruneisen_parameter": 2.06, "least_gruneisen_parameter_of_modes_from_50_cm-1": 1.34, "modes": [{"frequency_cm-1": 103, "symmetry": "B1u", "allowed_in": "neither Raman nor infrared", "gruneisen_parameter": 1.9, "slope_cm-1_per_GPa": 1.1, "kinetic_energy_and_motion": "Ho 98%"}, {"frequency_cm-1": 116, "symmetry": "A1u", "allowed_in": "neither Raman nor infrared", "gruneisen_parameter": 3.3, "slope_cm-1_per_GPa": 2.1, "kinetic_energy_and_motion": "Ni 100%"}, {"frequency_cm-1": 120, "symmetry": "Eu", "allowed_in": "infrared", "gruneisen_parameter": 2.4, "slope_cm-1_per_GPa": 1.5, "kinetic_energy_and_motion": "Ho 78%, Ni 20%"}, {"frequency_cm-1": 129, "symmetry": "Eu", "allowed_in": "infrared", "gruneisen_parameter": 1.4, "slope_cm-1_per_GPa": 1.0, "kinetic_energy_and_motion": "Ho 59%, Ni 36%"}, {"frequency_cm-1": 131, "symmetry": "B1g", "allowed_in": "Raman", "gruneisen_parameter": 2.2, "slope_cm-1_per_GPa": 1.5, "kinetic_energy_and_motion": "Ni 76%, P 24%"}, {"frequency_cm-1": 134, "symmetry": "A2u", "allowed_in": "infrared", "gruneisen_parameter": 2.0, "slope_cm-1_per_GPa": 1.4, "kinetic_energy_and_motion": "Ho 64%, Ni 32%"}, {"frequency_cm-1": 137, "symmetry": "A1g", "allowed_in": "Raman", "gruneisen_parameter": 2.4, "slope_cm-1_per_GPa": 1.8, "kinetic_energy_and_motion": "Ni 96%"}, {"frequency_cm-1": 142, "symmetry": "A2g", "allowed_in": "neither Raman nor infrared", "gruneisen_parameter": 2.3, "slope_cm-1_per_GPa": 1.8, "kinetic_energy_and_motion": "Ni 99%"}, {"frequency_cm-1": 159, "symmetry": "Eg", "allowed_in": "Raman", "gruneisen_parameter": 1.9, "slope_cm-1_per_GPa": 1.6, "kinetic_energy_and_motion": "Ni 83%, P 17%"}, {"frequency_cm-1": 159, "symmetry": "B1g", "allowed_in": "Raman", "gruneisen_parameter": 2.0, "slope_cm-1_per_GPa": 1.7, "kinetic_energy_and_motion": "Ni 92%"}, {"frequency_cm-1": 169, "symmetry": "Eu", "allowed_in": "infrared", "gruneisen_parameter": 2.0, "slope_cm-1_per_GPa": 1.8, "kinetic_energy_and_motion": "Ni 80%, Ho 19%"}, {"frequency_cm-1": 175, "symmetry": "B2g", "allowed_in": "Raman", "gruneisen_parameter": 2.29, "slope_cm-1_per_GPa": 2.2, "kinetic_energy_and_motion": "Ni 97%"}, {"frequency_cm-1": 182, "symmetry": "Eg", "allowed_in": "Raman", "gruneisen_parameter": 2.66, "slope_cm-1_per_GPa": 2.6, "kinetic_energy_and_motion": "Ni 100%"}, {"frequency_cm-1": 190, "symmetry": "Eu", "allowed_in": "infrared", "gruneisen_parameter": 2.38, "slope_cm-1_per_GPa": 2.4, "kinetic_energy_and_motion": "Ni 99%"}, {"frequency_cm-1": 192, "symmetry": "B1u", "allowed_in": "neither Raman nor infrared", "gruneisen_parameter": 2.21, "slope_cm-1_per_GPa": 2.3, "kinetic_energy_and_motion": "Ni 82%, P 17%"}, {"frequency_cm-1": 204, "symmetry": "A2g", "allowed_in": "neither Raman nor infrared", "gruneisen_parameter": 2.81, "slope_cm-1_per_GPa": 3.1, "kinetic_energy_and_motion": "Ni 100%"}, {"frequency_cm-1": 209, "symmetry": "B2u", "allowed_in": "neither Raman nor infrared", "gruneisen_parameter": 3.03, "slope_cm-1_per_GPa": 3.4, "kinetic_energy_and_motion": "Ni 100%"}, {"frequency_cm-1": 235, "symmetry": "Eu", "allowed_in": "infrared", "gruneisen_parameter": 1.9, "slope_cm-1_per_GPa": 2.4, "kinetic_energy_and_motion": "Ni 89%"}, {"frequency_cm-1": 260, "symmetry": "B2g", "allowed_in": "Raman", "gruneisen_parameter": 2.25, "slope_cm-1_per_GPa": 3.2, "kinetic_energy_and_motion": "Ni 100%"}, {"frequency_cm-1": 262, "symmetry": "A1g", "allowed_in": "Raman", "gruneisen_parameter": 2.26, "slope_cm-1_per_GPa": 3.2, "kinetic_energy_and_motion": "Ni 88%"}, {"frequency_cm-1": 319, "symmetry": "B2g", "allowed_in": "Raman", "gruneisen_parameter": 1.34, "slope_cm-1_per_GPa": 2.3, "kinetic_energy_and_motion": "P 96%"}, {"frequency_cm-1": 328, "symmetry": "A1g", "allowed_in": "Raman", "gruneisen_parameter": 1.6, "slope_cm-1_per_GPa": 2.9, "kinetic_energy_and_motion": "P 84%, Ni 16%; stretches Ni–P"}, {"frequency_cm-1": 329, "symmetry": "A2g", "allowed_in": "neither Raman nor infrared", "gruneisen_parameter": 2.21, "slope_cm-1_per_GPa": 3.9, "kinetic_energy_and_motion": "P 99%; stretches Ni–P"}, {"frequency_cm-1": 329, "symmetry": "B1g", "allowed_in": "Raman", "gruneisen_parameter": 2.47, "slope_cm-1_per_GPa": 4.4, "kinetic_energy_and_motion": "P 68%, Ni 32%; stretches Ni–P"}, {"frequency_cm-1": 329, "symmetry": "Eu", "allowed_in": "infrared", "gruneisen_parameter": 2.26, "slope_cm-1_per_GPa": 4.0, "kinetic_energy_and_motion": "P 76%, Ni 24%; stretches Ni–P"}, {"frequency_cm-1": 347, "symmetry": "Eu", "allowed_in": "infrared", "gruneisen_parameter": 1.48, "slope_cm-1_per_GPa": 2.8, "kinetic_energy_and_motion": "P 91%"}, {"frequency_cm-1": 351, "symmetry": "A2u", "allowed_in": "infrared", "gruneisen_parameter": 2.04, "slope_cm-1_per_GPa": 3.9, "kinetic_energy_and_motion": "P 83%, Ni 17%; stretches Ni–P"}, {"frequency_cm-1": 354, "symmetry": "Eg", "allowed_in": "Raman", "gruneisen_parameter": 2.06, "slope_cm-1_per_GPa": 4.0, "kinetic_energy_and_motion": "P 83%, Ni 17%; stretches Ni–P"}, {"frequency_cm-1": 365, "symmetry": "B1u", "allowed_in": "neither Raman nor infrared", "gruneisen_parameter": 2.06, "slope_cm-1_per_GPa": 4.1, "kinetic_energy_and_motion": "P 80%, Ni 18%; stretches Ni–P"}], "bulk_modulus_GPa": 185, "percent_change_of_axes_for_1_percent_of_volume": {"a": 0.37, "c": 0.26}}, "ground_state": {"method": "r²SCAN", "program": "our DFT code", "energy_above_hull_meV_per_atom": 3, "magnetic_order_without_4f_moments": "none"}, "notes_on_the_results": {"notes": ["If it's really a metal, free electrons largely hide the infrared lines.", "A separate calculation of its harmonic spectrum, by frozen waves, found no imaginary mode at its own wavevectors."]}, "run_times": {"this_property": ["Our DFT code, r²SCAN relaxation in a fixed cell, 7 runs (14 atoms, 504 k-points): from 13 s (1 step) to 46 s (4 steps) on 16 vCPUs (Intel Xeon), summing to 3.3 min.", "Our DFT code, r²SCAN DFPT Γ-point phonons with their ground state, 3 runs (14 atoms, 504 k-points): 38 to 47 min each on 16 vCPUs (Intel Xeon), summing to 2.0 h.", "Together these used 33 vCPU-hours."]}}